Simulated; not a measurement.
{"formula": "C18H20N2Se2", "space_group": "P-1", "property": "band gap under pressure", "method": {"name": "r²SCAN+rVV10, from cells of slightly less and more volume with the shape and atoms relaxed, at 0 K", "program": "dft", "known_error": "In our tests of r²SCAN on nine mostly stiff crystals without moments, the gap's dE/d ln V was on average 1.0 eV from the measured one and its dE/dP 7 meV per GPa, though a soft crystal's error per GPa can be many times that."}, "notes": ["Its molecules, chains or layers are only weakly bound to one another, so the modulus, and any slope per GPa, is rough.", "The remaining notes are on the crystal's structure and ground state.", "In a crystal of molecules, the gap in r²SCAN+rVV10 was typically 35 to 45% narrower than by G₀W₀ in our tests."], "structure": {"cell": {"a": 4.8, "b": 7.13, "c": 12.15, "alpha": 77.32, "beta": 89.15, "gamma": 82.04}, "sites": [["C", "2i", 0.0009, 0.3157, 0.1923], ["C", "2i", 0.1054, 0.8237, 0.7223], ["C", "2i", 0.1198, 0.4895, 0.8243], ["C", "2i", 0.1621, 0.1925, 0.565], ["C", "2i", 0.228, 0.268, 0.1186], ["C", "2i", 0.3298, 0.7631, 0.6582], ["C", "2i", 0.3448, 0.431, 0.7614], ["C", "2i", 0.4491, 0.5696, 0.678], ["C", "2i", 0.4505, 0.9376, 0.9621], ["H", "2i", 0.0305, 0.3829, 0.8879], ["H", "2i", 0.0759, 0.3457, 0.5419], ["H", "2i", 0.1344, 0.1252, 0.4943], ["H", "2i", 0.2584, 0.0154, 0.9165], ["H", "2i", 0.3014, 0.3925, 0.0606], ["H", "2i", 0.3834, 0.1784, 0.5887], ["H", "2i", 0.4165, 0.867, 0.593], ["H", "2i", 0.3738, 0.4723, 0.3722], ["H", "2i", 0.436, 0.2797, 0.7762], ["H", "2i", 0.3979, 0.8009, 0.0148], ["N", "2i", 0.3348, 0.0942, 0.1188], ["Se", "2i", 0.0588, 0.9112, 0.3047]], "relaxed_in": "r²SCAN+rVV10", "starting_structure": "a measured one from the Crystallography Open Database"}, "values": {"gap_slope_with_pressure_meV_per_GPa": -182, "gap_slope_with_log_volume_eV": 1.99, "least_direct_gap_slope_with_log_volume_eV": 2.02, "hydrostatic_bulk_modulus_GPa": 11.0}, "ground_state": {"method": "r²SCAN+rVV10", "program": "dft", "energy_above_hull_meV_per_atom": 190, "band_gap_eV": 2.36, "magnetic_order": "none"}, "notes_on_the_results": {"notes": ["With 2% less and more volume (steps of 0.02 in ln V), and the shape and atoms relaxed, the pressure changes by +0.24 and −0.20 GPa, which is a bulk modulus of 11.0 GPa. Each 1% of volume changes a by 0.51%, b by 0.49% and c by 0.08%, and the angles too.", "The r²SCAN+rVV10 gap changes by −41 meV when squeezed and by +39 meV when stretched, so dE/d ln V is 1.99 eV and dE/dP is −181.6 meV per GPa.", "The least direct gap changes by −41 meV when squeezed and by +39 meV when stretched, so its dE/d ln V is 2.02 eV and its dE/dP is −184.1 meV per GPa.", "The remaining notes are on the crystal's structure and ground state.", "Its volume ends 7% smaller than in the measured structure from which it began. The calculation leaves out thermal and zero-point expansion."]}, "run_times": {"this_property": ["r²SCAN+rVV10 relaxation in a fixed cell, 11 runs (42 atoms, 120 k-points): from 20 s (1 step) to 2.1 min (9 steps) on 16 vCPUs, summing to 13 min.", "r²SCAN+rVV10 single point with band energies, 3 runs (42 atoms, 24 k-points, bands at 43 k-points): 10 to 24 s each on 16 vCPUs (Intel Xeon), summing to 45 s.", "Together these used 3.8 vCPU-hours."]}}